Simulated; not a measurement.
{"formula": "BaSiP2", "space_group": "I-42d", "property": "relaxed structure and formation energy", "method": {"name": "r²SCAN+rVV10", "program": "dft"}, "notes": ["A learned potential took the relaxation's first steps, and DFT finished it. No distortion of lower symmetry was looked for, except any that an order of spins or orbitals brings, so the crystal may be unstable against one.", "The hull is built from a list of measured and predicted phases of these elements, in the same method. Most of those were relaxed by a learned potential and then loosely by DFT, which in a few left the potential's cell as it was.", "The formation energy is relative to bcc Ba, diamond Si and black P (measured enthalpies usually start from red P or else from white P, which lies higher)."], "caution": "Some of these results are doubtful; see the notes after them.", "structure": {"cell": {"a": 7.07, "c": 7.798}, "sites": [["Ba", "4a", 0, 0, 0], ["Si", "4b", 0, 0, 0.5], ["P", "8d", 0.355, 0.25, 0.125]], "relaxed_in": "r²SCAN+rVV10", "before_relaxation": {"source": "a calculated one from the Alexandria database", "space_group": "I-42d", "cell": {"a": 7.117, "c": 7.916}, "sites": [["Ba", "4a", 0, 0, 0], ["Si", "4b", 0, 0, 0.5], ["P", "8d", 0.356, 0.25, 0.125]]}}, "values": {"formation_energy_eV_per_atom": -0.857, "energy_above_hull_meV_per_atom": 38, "cohesive_energy_eV_per_atom": 4.39, "band_gap_eV": 0.99, "gap_is_direct": true, "least_direct_gap_eV": 0.99, "density_g_per_cm3": 3.87, "volume_Å3_per_atom": 24.36, "magnetic_order": "none", "dimensions_of_bonding": 3, "is_polar": false, "nearest_neighbours_Å": {"Si–P": 2.26, "Ba–P": 3.22}, "neighbours": {"Ba": "8 P (4 at 3.22 and 4 at 3.57 Å)", "Si": "4 P at 2.26 Å [SiP₄, with angles of 101 and 129°]", "P": "2 Si at 2.26 Å (126° apart) and 4 Ba (2 at 3.22 and 2 at 3.57 Å)"}, "shortest_distances_of_other_pairs_Å": {"Ba–Si": 3.9}, "lowest_mixture_of_other_formulas": [{"formula": "Ba3Si4P6", "space_group": "P2_1/m", "share_of_atoms": 0.65, "formation_energy_eV_per_atom": -0.829, "structure_is_from": "the Materials Project"}, {"formula": "Ba2SiP4", "space_group": "I-42d", "share_of_atoms": 0.35, "formation_energy_eV_per_atom": -0.971, "structure_is_from": "our own calculations"}], "energy_above_that_mixture_meV_per_atom": 22}, "notes_on_the_results": {"notes": ["Through its 8 P, Ba shares faces with 4 Ba, edges with 6 Si, and corners with 12 Ba and 4 Si. Through its 4 P, Si shares edges with 6 Ba, and corners with 4 Ba and 4 Si (Si–P–Si 126°).", "The crystal lies 38 meV per atom above another structure of this formula, one from Alexandria in space group C2/c. That structure has a formation energy of −0.895 eV per atom and 24.5 Å³ per atom, and is listed with 32 atoms in its primitive cell. On its own mesh of k-points, that structure's gap is 1.0 eV in r²SCAN+rVV10 (a full calculation, which looks between those k-points, may find it up to 1 eV narrower, or closed).", "The relaxed crystal is itself among the listed phases, one built by analogy with a form of MgSiP₂.", "No moments survive from a start with parallel spins.", "The band gap is direct, at Γ.", "At its size, the gap in r²SCAN+rVV10 is typically 20 to 40% too narrow, by our tests, and can be under half the real one."], "on_the_method": {"known_error": "On compounds with a large volume per atom in our tests, it missed measured formation enthalpies by 0.06 eV per atom and volumes by 1.7% on average. Its competing phases and elements may have used any of our builds. Put on one zero, their energies agreed within 0.13 meV per atom in nine of ten, but about one magnetic run in fifty ended in another state."}}, "run_times": {"relaxation_and_ground_state": ["The learned potential PET-MAD, first guess at the structure, which DFT may not use (8 atoms): 16 s on 4 vCPUs (Intel Xeon).", "r²SCAN+rVV10 single point, 2 runs (8 atoms): 7 s (192 k-points) and 10 s (75 k-points, spin-polarised) on 4 vCPUs (AMD EPYC).", "r²SCAN+rVV10 relaxation, 2 runs (8 atoms): 8 s (75 k-points, 5 steps) and 11 s (5×5×5 k-mesh, 2 steps) on 4 vCPUs (AMD EPYC).", "r²SCAN+rVV10 single point with band energies, 2 runs (8 atoms, 5×5×5 k-mesh): 6 s (bands at 3 k-points) and 14 s (bands at 66 k-points) on 4 vCPUs (AMD EPYC).", "Together these used 4.8 vCPU-minutes."]}}